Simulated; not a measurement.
{"title": "A matched pair for the selective deposition of Mo: Mo(CO)₆, with Hthd as the inhibitor, on W(110) and on Si₃N₄", "precursor": "Mo(CO)₆ [hexacarbonylmolybdenum]", "inhibitor": "Hthd [2,2,6,6-tetramethyl-3,5-heptanedione (enol)]", "co-reactant": "H₂ [hydrogen]", "series": ["Selective deposition: each precursor, after Hthd [2,2,6,6-tetramethyl-3,5-heptanedione (enol)], on two surfaces. The first is bare W(110), and the second is amorphous Si₃N₄ with 4.3 NH₂ and 4.3 NH per nm²", "Selective deposition: Mo(CO)₆ [hexacarbonylmolybdenum], after each inhibitor, on two surfaces. The first is bare W(110), and the second is amorphous Si₃N₄ with 4.3 NH₂ and 4.3 NH per nm²"], "method": "Plane-wave PAW DFT, on periodic slabs. Learned potentials quenched any glass and proposed the poses and paths, and r²SCAN+rVV10 refined the lowest, so it gives the structures, bond lengths and charges. The other functionals' energies are single points on those structures, with hybrids only where the slab has a gap. A lower pose or path may exist, and only a few sorts of first reaction were searched. On a layer those were up to three sorts at what is left of the surface, and one attack on the inhibitor.", "known_errors": "Such calculations failed our test of whether they predict a measured selectivity. A kinetic rule, which we fixed beforehand, turned their energies into a call of growth on one surface, on the other, or with no selectivity. It was right for 22 of 50 published cases (44%), where always saying “no selectivity” is right for 25. Of the 25 selective cases it got 6 and had 3 backwards, and it called 9 of the other 25 selective. Where all the functionals agreed it was right for 19 of 38. On 24 further cases it got 11, as does that same guess. This tests the slabs, the energies and that rule together, and says nothing of any one energy's accuracy. The simpler comparisons of rates that are given here weren't tested themselves, and neither they nor the methods' agreement should be read as a forecast of whether or where a film grows. Each surface is one small, ideal patch, which is taken to stay as it is. A rate is that of the most reactive site that was found, however scarce, so a face with few such sites can seem as reactive as one with many. Steps, grain boundaries, dirt, later reactions, the precursor's decomposition in the gas and the growth of nuclei are left out, so a ratio of first steps' rates isn't a film's selectivity. This method's transition states missed our check against measurements: r²SCAN+rVV10 put 18 of 19, mostly of small molecules on silicon and metals, lower against the gas than experiments do, and was off by 0.38 eV on average (76% of their mean size, or 3.7 decades in a rate at 250 °C), and rev-vdW-DF2 by 0.30 eV (59%). A second check judged r²SCAN+rVV10's mean errors by pass marks that we fixed beforehand. Its measurements are mostly of small molecules, and its desorptions mostly of weakly bound ones, near 200 K. The 55 free-energy barriers to desorption from metals were 22% off, mostly too high, which passes, but is no better than guessing one value for all (rev-vdW-DF2 was 30% off, mostly too low, and misses). Without Au and Ag r²SCAN+rVV10's error is 32%, which would miss. The 31 on bare oxides and graphite were 18% off, which passes (rev-vdW-DF2 was 29% off, and misses). The 20 prefactors of desorption were 1.5 decades off, mostly too high, which only just passes, but is no better than guessing one value for all. The 16 free-energy barriers to a first reaction on metals were 26% off, mostly too low, which misses (rev-vdW-DF2 was 26% off, mostly too low, and misses). The 14 free-energy barriers to a layer's decomposition on metals were 51% off, mostly too high, which misses, and is no better than guessing one value for all (rev-vdW-DF2 was 50% off, and misses). The worst was four times too high, in a perfect layer that left its fragments no free site, and 3 more layers gave no value. The 10 chances that a precursor reacts at a collision were 4.2 decades off, too high in 8, which misses, and is no better than guessing one value for all (rev-vdW-DF2 was 4.0 decades off, too high in 8, and misses). About half of those references are our estimates from the dose that saturates a face, whereas the calculation is for its best site. The 12 chances that H₂ or CH₄ reacts at a collision with a metal were 1.6 decades off, too high in 12, which passes (rev-vdW-DF2 was 1.0 decades off, too high in 10, and passes). The 43 full layers' densities were 27% off, which misses. On metals the outcome was right for 42 of 43 molecules that react on heating, and 18 of 27 that leave whole, which misses. Another 5 of its slowest cases hadn't ended. No rate was checked for a precursor of Mo, Ru or Hf, on a native oxide, or for any precursor on a layer. The Si₃N₄ slab isn't in its lowest form. The values here count from the slab as it was prepared, unless they say otherwise.", "definitions": "Energies are electronic ones, in eV, with no zero-point term. A binding energy, a top and a reaction energy count from the surface and the molecule apart, and are negative where they lie lower. A reaction's top is its highest saddle, or what stands in for one, and its products may lie higher still. Its barrier is that top above the whole molecule's bound state, as it's given. No barrier was searched between that state and the gas or a path's start, so the desorption barrier is taken as the binding's size. A reaction's values are those of the site where its path was followed, and its product may lie lower at another. A table of the fastest reaction's rates takes each method's own fastest at each temperature. But on a layer each reaction's way in from the gas was followed too, and gives the top where it's the harder step. A layer's loss counts from the intact layer, with any co-reactant apart. It's that of one of the better-held molecules, so a weaker one may go sooner, and the last ones later. A method that has no value for it is given r²SCAN+rVV10's in the fates. Those and the uptakes are a freshly dosed layer's, before any co-reactant. A star marks what is bound to the surface, and ·H a molecule or ligand that has taken up a hydrogen.", "rates": {"about": "Rates are by transition-state theory, from each named method's energies on r²SCAN+rVV10's structures, with a value for each temperature. The spread is the range of the methods' logarithms. rev-vdW-DF2 and optB88-vdW are close kin, so their agreement shows little. Gases are ideal, with their translation, rigid rotation, symmetry number and spin. Calculated vibrations are r²SCAN+rVV10's harmonic ones, of the whole molecule and of the surface's light atoms that it engages. A small imaginary one counts as real, and any under 50 cm⁻¹ is raised to that. Estimated vibrations come from a rule of ours, which turns a gas's rigid motions into soft vibrations and is fitted to calculated ones, so their prefactors are only typical ones. On 919 calculated states, most of them outside that fit, it misses the free energy's thermal part by 12% on average (about 13-fold in a rate at 280 °C), and by far more with bulky ligands, so it's shifted to match a like calculated state where there is one. For a bulky precursor that is bonded or reacting on an insulator's layer, that shift instead comes from fits of ours to how tightly its structure is held, made on about 4,000 calculated states. With each face left out in turn, they miss those states' thermal part by 5% on average (about threefold in a rate at 250 °C). They're less sure in the most crowded states, and at a top that is no saddle. On a conductor's layer the same fits are used, and are less sure, since they were made on insulators. They're corrected there by half of their mean miss on the clean face, for that precursor or else for others. Every site is taken to cover 0.2 nm², to match the calculated one, to ignore its neighbours and to trap each molecule that strikes it while it's empty. Desorption follows from that by detailed balance. “At once” marks a constant over kT/h, about 10¹³ s⁻¹, where this theory fails and no spread is given. A reaction's rate is how fast an unreacted site is converted for good, if that were its only reaction. A product can fall back until its by-product leaves, or until a further step uses it up, which is assumed to take a second. Only the time that a site spends unreacted is counted, unless a reaction's note says otherwise, so a rate can exceed that step's. A reaction with no barrier, whose product lies below the bound molecule, is taken straight from the gas, with no wait as that molecule, so its rate is an upper limit. A layer's group that leaves as a molecule counts as lost only once it's in the gas. An H atom that splits off an arriving molecule on a metal is assumed not to return. The rate includes the wait for a molecule, so it can't exceed the collisions, and methods that all reach that limit may still differ on the barrier. Tunnelling, other conformers and a weakly bound molecule's free gliding are left out, so the spread isn't the whole error. These are single steps on an ideal face, and not rates of growth.", "celsius": [150, 250, 350], "pressures_Pa": {"inhibitor": 100, "co-reactant": 100}}, "surfaces": {"W(110)": {"is": "bare W(110)", "work_function_eV": {"r²SCAN+rVV10": 4.99}}, "Si₃N₄": {"is": "amorphous Si₃N₄ with 4.3 NH₂ and 4.3 NH per nm²", "note": "This is one patch of 1.2 nm² of one glass, whose sites differ from each other and from other patches'. Its top has tetrahedra that share an edge, which may be unusually reactive.", "slab's_band_edges_from_the_vacuum_eV": {"r²SCAN+rVV10": {"highest_filled": -4.53, "lowest_empty": -0.76}, "HSE06-D3(BJ)": {"highest_filled": -5.15, "lowest_empty": -0.75}}}}, "precursor_on_the_clean_surfaces": {"W(110)": {"cell": "1.13 nm², 64 atoms before the gas, 3×3 k-points and 540 eV", "doubts": ["Some of these results are doubtful; see the notes after them."], "whole_molecule": {"held_by": "8 bonds between its C and the face's W, 4 bonds between its Mo and the face's W and 4 bonds between its O and the face's W", "shortest_distances_Å": {"its C to the face's W": 2.01, "its Mo to the face's W": 2.74, "its O to the face's W": 2.05}, "its_most_stretched_bond": "Mo–C, by 27%", "bader_charge_of_the_bound_molecule_e": -3.26, "binding_energy_eV": {"r²SCAN+rVV10": -5.52, "rev-vdW-DF2": -4.76, "optB88-vdW": -4.43, "spread": "1.09 eV (20%)"}, "vibrations": "calculated", "desorption": {"log10_prefactor_per_second_at_250_C": 19.9, "log10_rate_constant_per_second": {"r²SCAN+rVV10": [-46.4, -33.7, -25.1], "rev-vdW-DF2": [-37.3, -26.3, -18.9], "optB88-vdW": [-33.3, -23.1, -16.2], "spread": [13.1, 10.6, 8.9]}}}, "fastest_reaction_by_r²SCAN+rVV10_at_250_C": {"equation": "Mo(CO)₆ → Mo(CO)₅* + CO*", "doubts": ["Some of these results are doubtful; see the notes after them."], "sort": "scission of its Mo–CO bond", "lengths_at_its_top_Å": {"Mo–C, parting": 2.58}, "bader_charge_of_the_gas's_atoms_at_its_end_e": -3.26, "reaction_energy_eV": {"r²SCAN+rVV10": -6.22, "rev-vdW-DF2": -5.41, "optB88-vdW": -5.06, "spread": "1.16 eV (19%)"}, "vibrations": "calculated and estimated", "notes_on_the_results": {"doubts": ["A constrained structure stands in for its transition state, so its rate is rough.", "Its reaction energy is that of a lower form of the product, to which no way was calculated."]}}, "notes_on_the_results": {"doubts": ["The bound molecule has a bond far longer than in the gas (Mo–C, by 27%), so it's only loosely called whole."]}}, "Si₃N₄": {"whole_molecule": {"held_by": "1 hydrogen bond between its O and the face's H", "shortest_distances_Å": {"its O to the face's H": 2.25}, "bader_charge_of_the_bound_molecule_e": -0.04, "binding_energy_eV": {"rev-vdW-DF2": -0.41, "optB88-vdW": -0.62, "HSE06-D3(BJ)": -0.67, "ωB97M-V": -0.6}, "vibrations": "calculated", "desorption": {"log10_prefactor_per_second_at_250_C": 16.8, "log10_rate_constant_per_second": {"r²SCAN+rVV10": [11.6, 12.6, "at once"], "rev-vdW-DF2": ["at once", "at once", "at once"], "optB88-vdW": [10.7, 11.9, 12.7], "HSE06-D3(BJ)": [10.1, 11.4, 12.3], "ωB97M-V": [10.9, 12.1, 12.8]}}}, "fastest_reaction_by_r²SCAN+rVV10_at_250_C": {"equation": "Mo(CO)₆ → Mo(CO)₅* + CO", "sort": "loss of its CO to the gas", "lengths_at_its_top_Å": {"Mo–C, parting": 2.66, "Mo–N, forming": 2.89}, "reaction_energy_with_the_by_product_in_the_gas_eV": {"r²SCAN+rVV10": -0.04, "rev-vdW-DF2": 0.04, "optB88-vdW": -0.15, "HSE06-D3(BJ)": -0.2, "ωB97M-V": -0.19, "spread": "0.24 eV"}, "desorption_barrier_of_the_by_product_eV": {"r²SCAN+rVV10": 0.32, "rev-vdW-DF2": 0.29, "optB88-vdW": 0.37, "HSE06-D3(BJ)": 0.35, "ωB97M-V": 0.32, "spread": "0.08 eV (25%)"}, "vibrations": "calculated", "log10_prefactor_per_second_at_250_C": 12.6}, "other_reactions": [{"equation": "Mo(CO)₆ → MoC₆O₆(NH₂)*, with what it took from the face in brackets", "doubts": ["Some of these results are doubtful; see the notes after them."], "r²SCAN+rVV10": {"reaction_energy_eV": -0.6}, "notes_on_the_results": {"doubts": ["Its reaction energy is that of a lower form of the product, to which no way was calculated."]}}]}}, "inhibitor_on_the_clean_surfaces": {"W(110)": {"cell": "1.48 nm², 84 atoms before the gas, 3×3 k-points and 540 eV", "whole_molecule": {"held_by": "2 bonds between its O and the face's W and 5 bonds between its C and the face's W", "shortest_distances_Å": {"its O to the face's W": 2.0, "its C to the face's W": 2.2}, "its_most_stretched_bond": "C–O, by 18%", "bader_charge_of_the_bound_molecule_e": -1.43, "binding_energy_eV": {"r²SCAN+rVV10": -3.15, "rev-vdW-DF2": -2.68, "optB88-vdW": -2.64, "spread": "0.51 eV (16%)"}, "vibrations": "calculated", "desorption": {"log10_prefactor_per_second_at_250_C": 20.6, "log10_rate_constant_per_second": {"r²SCAN+rVV10": [-17.7, -10.4, -5.4], "rev-vdW-DF2": [-12.2, -5.9, -1.7], "optB88-vdW": [-11.6, -5.4, -1.3], "spread": [6.1, 5.0]}}}, "fastest_reaction_by_r²SCAN+rVV10_at_250_C": {"equation": "Hthd → C₁₁H₁₉O₂* + H*, in which further bonds part too", "sort": "scission of one of its C–H bonds", "lengths_at_its_top_Å": {"C–H, parting": 1.53}, "bader_charge_of_the_gas's_atoms_at_its_end_e": -2.15, "reaction_energy_eV": {"r²SCAN+rVV10": -3.73, "rev-vdW-DF2": -3.18, "optB88-vdW": -3.09, "spread": "0.64 eV (17%)"}, "vibrations": "calculated", "log10_prefactor_per_second_at_250_C": 12.9, "notes_on_the_results": {"doubts": ["Bonds other than its own changed too, and the energies include that."]}}, "other_reactions": [{"equation": "Hthd → thd* + H*, by O–H scission", "doubts": ["Some of these results are doubtful; see the notes after them."], "r²SCAN+rVV10": {"reaction_energy_eV": -4.64}, "notes_on_the_results": {"doubts": ["Its reaction energy is that of a lower form of the product, to which no way was calculated."]}}]}, "Si₃N₄": {"cell": "2.33 nm², 210 atoms before the gas, 1×1 k-points and 540 eV", "whole_molecule": {"held_by": "1 hydrogen bond between its O and the face's H", "shortest_distances_Å": {"its O to the face's H": 2.29}, "bader_charge_of_the_bound_molecule_e": 0.0, "binding_energy_eV": {"r²SCAN+rVV10": -0.86, "rev-vdW-DF2": -0.73, "optB88-vdW": -1.03, "HSE06-D3(BJ)": -0.88, "ωB97M-V": -0.98, "spread": "0.30 eV (35%)"}, "vibrations": "calculated", "desorption": {"log10_prefactor_per_second_at_250_C": 18.0, "log10_rate_constant_per_second": {"r²SCAN+rVV10": [9.2, 10.9, 12.0], "rev-vdW-DF2": [10.8, 12.2, 13.1], "optB88-vdW": [9.2, 10.6], "HSE06-D3(BJ)": [8.9, 10.7, 11.8], "ωB97M-V": [7.7, 9.7, 11.0]}}}, "fastest_reaction_by_r²SCAN+rVV10_at_250_C": {"equation": "NH₂* + Hthd → thd* + NH₃", "doubts": ["Some of these results are doubtful; see the notes after them."], "sort": "condensation of its O–H with the face's N–H group", "lengths_at_its_top_Å": {"O–H, parting": 3.07, "H–N, forming": 1.05, "Si–O, forming": 2.1}, "reaction_energy_with_the_by_product_in_the_gas_eV": {"r²SCAN+rVV10": -0.44, "rev-vdW-DF2": -0.34, "optB88-vdW": -0.61, "HSE06-D3(BJ)": -0.54, "ωB97M-V": -0.63, "spread": "0.29 eV (66%)"}, "vibrations": "calculated", "log10_prefactor_per_second_at_250_C": 11.7, "notes_on_the_results": {"doubts": ["Its saddle is that of one stage of the reaction, and wasn't joined to the reactants and the product, so a higher one may lie on the way."]}}, "other_reactions": [{"equation": "Hthd → thd* + H*, by O–H scission, opening one of the face's Si–N bonds", "r²SCAN+rVV10": {"reaction_energy_eV": -0.59}, "notes_on_the_results": {"doubts": ["At 250 °C its product mostly falls back."]}}]}}, "inhibitor_layers": {"W(110)": {"form": "a layer of C₁₁H₁₉O₂ from Hthd, held by C–W and O–W bonds (Hthd → C₁₁H₁₉O₂* + ½ H₂)", "molecules_in_the_cell": 2, "molecules_per_nm2": 1.3, "height_Å": 5.3, "bonds_to_the_face": {"C–W": {"for_each_molecule": 4.0, "mean_Å": 2.31}, "O–W": {"for_each_molecule": 4.0, "mean_Å": 2.14}}, "share_of_the_face_hidden_from_above": 0.74, "widest_opening_from_above_Å": 3.0, "widest_opening_with_one_missing_Å": 7.1, "energy_of_adding_the_first_eV": {"r²SCAN+rVV10": -3.69, "rev-vdW-DF2": -3.2, "optB88-vdW": -3.24, "spread": "0.49 eV (13%)"}, "loss_by_H₂": {"equation": "C₁₁H₁₉O₂* + H₂ → Hthd + H*", "doubts": ["Some of these results are doubtful; see the notes after them."], "note": "In r²SCAN+rVV10 its top is crossed far faster than this, and the rate is set by the escape of what leaves.", "reaction_energy_with_the_by_product_adsorbed_eV": {"r²SCAN+rVV10": 0.06, "rev-vdW-DF2": 0.16, "optB88-vdW": 0.22, "spread": "0.16 eV"}, "reaction_energy_with_the_by_product_in_the_gas_eV": {"r²SCAN+rVV10": 2.91, "rev-vdW-DF2": 2.55, "optB88-vdW": 2.74, "spread": "0.36 eV (12%)"}, "vibrations": "calculated", "log10_rate_per_molecule_per_second": {"r²SCAN+rVV10": [-33.6, -23.3, -16.3], "rev-vdW-DF2": [-26.8, -17.7, -11.8], "optB88-vdW": [-28.1, -18.8, -12.9], "spread": [6.8, 5.6, 4.5]}, "notes_on_the_results": {"doubts": ["Its path passes through a minimum at -1.47 eV in r²SCAN+rVV10, and its rate includes the wait there, with another state's vibrations standing in for that minimum's."]}}}, "Si₃N₄": {"form": "a layer of C₁₁H₁₉O₂ from Hthd, held by O–Si bonds, in place of some of the face's NH₂ (Hthd + NH₂* → C₁₁H₁₉O₂* + NH₃)", "molecules_in_the_cell": 2, "molecules_per_nm2": 1.7, "height_Å": 5.0, "bonds_to_the_face": {"O–Si": {"for_each_molecule": 1.0, "mean_Å": 1.68}}, "hydrogen_bonds": {"the face's N–H to its O": {"for_each_molecule": 2.0, "mean_Å": 2.08}}, "share_of_the_face_hidden_from_above": 0.9, "widest_opening_from_above_Å": 1.4, "widest_opening_with_one_missing_Å": 5.1, "face's_protons_left_in_the_cell": {"N–H": 11}, "energy_of_adding_the_first_eV": {"r²SCAN+rVV10": -0.5, "rev-vdW-DF2": -0.41, "optB88-vdW": -0.69, "HSE06-D3(BJ)": -0.6, "ωB97M-V": -0.7, "spread": "0.29 eV (58%)"}, "loss_by_heat": {"equation": "C₁₁H₁₉O₂* + H* → Hthd", "doubts": ["Some of these results are doubtful; see the notes after them."], "reaction_energy_with_the_by_product_in_the_gas_eV": {"r²SCAN+rVV10": 3.96, "rev-vdW-DF2": 3.6, "optB88-vdW": 4.15, "HSE06-D3(BJ)": 4.0, "ωB97M-V": 4.27, "spread": "0.67 eV (17%)"}, "vibrations": "calculated", "log10_rate_per_molecule_per_second": {"r²SCAN+rVV10": [-26.9, -18.2, -12.3], "rev-vdW-DF2": [-22.7, -14.8, -9.4], "optB88-vdW": [-29.2, -20.0, -13.8], "HSE06-D3(BJ)": [-27.4, -18.5, -12.6], "ωB97M-V": [-30.6, -21.2, -14.8], "spread": [7.9, 6.4, 5.4]}, "notes_on_the_results": {"doubts": ["Its energy rises all the way to its products, with no transition state.", "On its path the molecule comes near its periodic image, so the values include that contact."]}}, "loss_by_H₂": {"equation": "C₁₁H₁₉O₂* + H₂ → Hthd + H*", "doubts": ["Some of these results are doubtful; see the notes after them."], "reaction_energy_with_the_by_product_in_the_gas_eV": {"r²SCAN+rVV10": 1.1, "rev-vdW-DF2": 0.99, "optB88-vdW": 1.49, "HSE06-D3(BJ)": 1.09, "ωB97M-V": 1.37, "spread": "0.50 eV (45%)"}, "vibrations": "calculated", "log10_rate_per_molecule_per_second": {"r²SCAN+rVV10": [-20.7, -16.2, -13.1], "rev-vdW-DF2": [-20.1, -15.7, -12.7], "optB88-vdW": [-21.0, -16.4, -13.3], "HSE06-D3(BJ)": [-20.7, -16.1, -13.0], "ωB97M-V": [-22.7, -17.8, -14.5], "spread": [2.6, 2.1, 1.8]}, "notes_on_the_results": {"doubts": ["On its path the molecule comes near its periodic image, so the values include that contact.", "This is of H₂'s binding. No bound state of the whole molecule was found."]}}, "notes_on_the_results": {"doubts": ["By r²SCAN+rVV10 this form wouldn't be taken up in 100 s at 100 Pa and then stay for a second, between 100 and 300 °C, so the layer may not form."]}}}, "precursor_on_a_full_layer": {"W(110)": {"cell": "1.48 nm², with 148 atoms in the slab and its layer, 2×2 k-points and a cutoff of 540 eV", "not_searched": ["No attack on the inhibitor was searched, since none of the usual sorts suits it and this precursor."], "whole_molecule": {"held_by": "no bond or hydrogen bond, going by distances", "shortest_distances_Å": {"its O to the face's W": 3.39}, "height_of_its_Mo_above_the_undisturbed_layer's_highest_heavy_atom_Å": 2.0, "bader_charge_of_the_bound_molecule_e": -0.05, "binding_energy_eV": {"r²SCAN+rVV10": -0.53, "rev-vdW-DF2": -0.42, "optB88-vdW": -0.67, "spread": "0.25 eV (47%)"}, "vibrations": "estimated", "desorption": {"log10_prefactor_per_second_at_250_C": 16.4, "log10_rate_constant_per_second": {"r²SCAN+rVV10": [11.4, 12.4, 13.0], "rev-vdW-DF2": [12.7, "at once", "at once"], "optB88-vdW": [9.8, 11.1, 11.9], "spread": [2.9, null, null]}}}, "notes_on_the_results": {"doubts": ["The whole precursor binds more strongly once it has entered between the inhibitors, which is listed as a reaction."]}}, "Si₃N₄": {"note": "These take the layer as given, though r²SCAN+rVV10 doesn't show it to stay at 150 or 250 or 350 °C.", "whole_molecule": {"held_by": "no bond or hydrogen bond, going by distances", "shortest_distances_Å": {"its O to an inhibitor's H": 2.45}, "height_of_its_Mo_above_the_undisturbed_layer's_highest_heavy_atom_Å": 2.1, "bader_charge_of_the_bound_molecule_e": -0.03, "binding_energy_eV": {"r²SCAN+rVV10": -0.43, "rev-vdW-DF2": -0.35, "optB88-vdW": -0.59, "HSE06-D3(BJ)": -0.45, "ωB97M-V": -0.5, "spread": "0.24 eV (56%)"}, "vibrations": "estimated", "desorption": {"log10_rate_constant_per_second": {"r²SCAN+rVV10": [12.7, "at once", "at once"], "rev-vdW-DF2": ["at once", "at once", "at once"], "optB88-vdW": [10.7, 11.8, 12.5], "HSE06-D3(BJ)": [12.4, "at once", "at once"], "ωB97M-V": [11.8, 12.7, "at once"]}}}, "fastest_reaction_by_r²SCAN+rVV10_at_250_C": {"equation": "[C₁₁H₁₉O₂]* + Mo(CO)₆ → [C₁₁H₁₉O₂]Mo(CO)₅* + CO, where the inhibitor's group is in square brackets", "doubts": ["Its by-product was started where a simple model of dispersion holds it well, so it may bind more strongly elsewhere on the surface."], "sort": "an attack at a lone pair of the inhibitor's O", "lengths_at_its_top_Å": {"Mo–C, parting": 2.78, "Mo–O, forming": 2.73}, "reaction_energy_with_the_by_product_in_the_gas_eV": {"r²SCAN+rVV10": 1.2, "rev-vdW-DF2": 1.28, "optB88-vdW": 1.09, "HSE06-D3(BJ)": 1.21}, "desorption_barrier_of_the_by_product_eV": {"r²SCAN+rVV10": 0.16, "rev-vdW-DF2": 0.15, "HSE06-D3(BJ)": 0.16, "ωB97M-V": 0.16}, "vibrations": "estimated", "log10_prefactor_per_second_at_250_C": 12.7}}}, "precursor_on_a_layer_with_one_molecule_missing": {"W(110)": {"cell": "1.48 nm², with 116 atoms in the slab and its layer, 2×2 k-points and a cutoff of 540 eV", "doubts": ["Some of these results are doubtful; see the notes after them."], "not_searched": ["No further reaction was searched, since in the learned potential the precursor reacts freely with the face itself."], "whole_molecule": {"held_by": "bonding of its C to the face's W, bonding of its Mo to the face's W and bonding of its O to the face's W", "shortest_distances_Å": {"its C to the face's W": 2.02}, "height_of_its_Mo_above_the_undisturbed_layer's_highest_heavy_atom_Å": -2.1, "bader_charge_of_the_bound_molecule_e": -3.46, "binding_energy_eV": {"r²SCAN+rVV10": -5.75, "rev-vdW-DF2": -5.02, "optB88-vdW": -4.77, "spread": "0.98 eV (17%)"}, "vibrations": "estimated", "desorption": {"log10_prefactor_per_second_at_250_C": 19.7, "log10_rate_constant_per_second": {"r²SCAN+rVV10": [-48.2, -35.2, -26.4], "rev-vdW-DF2": [-39.5, -28.2, -20.5], "optB88-vdW": [-36.5, -25.8, -18.5], "spread": [11.7, 9.4, 7.9]}}}, "fastest_reaction_by_r²SCAN+rVV10_at_250_C": {"equation": "Mo(CO)₆ → Mo(CO)₅* + CO*", "doubts": ["Some of these results are doubtful; see the notes after them."], "sort": "scission of its Mo–CO bond", "reaction_energy_eV": {"r²SCAN+rVV10": -5.93, "rev-vdW-DF2": -5.18, "optB88-vdW": -4.93, "spread": "1.00 eV (17%)"}, "vibrations": "estimated", "notes_on_the_results": {"doubts": ["No barrier was found on the path to its product, so its rate is an upper limit.", "That nothing hinders its way from the gas is the learned potential's finding alone."]}}, "other_reactions": [{"equation": "Mo(CO)₆ → its products* (Mo–C parted)", "doubts": ["Some of these results are doubtful; see the notes after them."], "r²SCAN+rVV10": {"reaction_energy_eV": -5.83}, "notes_on_the_results": {"doubts": ["No barrier was found.", "That nothing hinders its way from the gas is the learned potential's finding alone."]}}], "notes_on_the_results": {"doubts": ["It counts as whole here, but has taken so much charge from the surface that it has all but reacted."]}}, "Si₃N₄": {"note": "These take the layer as given, though r²SCAN+rVV10 doesn't show it to stay at 150 or 250 or 350 °C.", "whole_molecule": {"held_by": "hydrogen bonding of its O to the face's H", "shortest_distances_Å": {"its O to the face's H": 2.24}, "height_of_its_Mo_above_the_undisturbed_layer's_highest_heavy_atom_Å": -0.9, "bader_charge_of_the_bound_molecule_e": -0.04, "binding_energy_eV": {"r²SCAN+rVV10": -0.66, "rev-vdW-DF2": -0.51, "optB88-vdW": -0.84, "HSE06-D3(BJ)": -0.75, "ωB97M-V": -0.74, "spread": "0.33 eV (50%)"}, "vibrations": "estimated", "desorption": {"log10_prefactor_per_second_at_250_C": 16.4, "log10_rate_constant_per_second": {"r²SCAN+rVV10": [9.9, 11.2, 12.0], "rev-vdW-DF2": [11.6, 12.6, "at once"], "optB88-vdW": [7.7, 9.4, 10.5], "HSE06-D3(BJ)": [8.8, 10.3, 11.2], "ωB97M-V": [8.9, 10.4, 11.3], "spread": [3.9, 3.2, null]}}}, "fastest_reaction_by_r²SCAN+rVV10_at_250_C": {"equation": "Mo(CO)₆ → Mo(CO)₅* + CO", "sort": "loss of its CO to the gas", "lengths_at_its_top_Å": {"Mo–C, parting": 2.92, "Mo–N, forming": 2.92}, "reaction_energy_with_the_by_product_in_the_gas_eV": {"r²SCAN+rVV10": 0.37, "rev-vdW-DF2": 0.53, "optB88-vdW": 0.22, "ωB97M-V": 0.2}, "desorption_barrier_of_the_by_product_eV": {"r²SCAN+rVV10": 0.12, "rev-vdW-DF2": 0.11, "optB88-vdW": 0.16, "HSE06-D3(BJ)": 0.13, "ωB97M-V": 0.12, "spread": "0.05 eV (42%)"}, "vibrations": "calculated and estimated", "log10_prefactor_per_second_at_250_C": 12.2, "notes_on_the_results": {"doubts": ["The search met a form of the layer that lies 0.19 eV below the one that it was given, and its energies count from that."]}}, "other_reactions": [{"equation": "Mo(CO)₆ → MoC₆O₆(NH₂)*, with what it took from the face in brackets", "notes_on_the_results": {"doubts": ["The search met a form of the layer that lies 0.19 eV below the one that it was given, and its energies count from that."]}}, {"equation": "[C₁₁H₁₉O₂]* + Mo(CO)₆ → [C₁₁H₁₉O₂]Mo(CO)₅* + CO, where the inhibitor's group is in square brackets", "r²SCAN+rVV10": {"reaction_energy_with_the_by_product_in_the_gas_eV": 0.73}, "notes_on_the_results": {"doubts": ["The search met a form of the layer that lies 0.19 eV below the one that it was given, and its energies count from that."]}}], "notes_on_the_results": {"doubts": ["The search met a form of the layer that lies 0.19 eV below the one that it was given, and its energies count from that."]}}}, "comparison": {"about": "These are calculated steps on ideal slabs, and no forecast of whether or where a film grows, even where the methods agree. A rule that we built on such steps called 22 of 50 published cases of selective deposition rightly (44%), where always saying “no selectivity” gets 25. What follows comes from the same states as the rates above. The precursor's uptake is how often an empty site gains it for at least a second. Where the bound molecule stays that long, every collision is assumed to count, less any that a calculated saddle before that state turns back. Otherwise it's the collisions times the chance of its likeliest reaction that leaves its central atom there. It has a range where a product can fall back or carry that atom off, or where the whole molecule, if it ignored its neighbours, would fill most sites but leaves within a second, as the further step that uses that state up takes a second or no time. Where r²SCAN+rVV10 has a by-product leave within that second, its calculated exit is the further step, and gives no range. By our own criterion the inhibitor stays where a lone molecule takes the layer's form within 100 s at 100 Pa, and then can't return to the gas within a second. A form that loses an H to a metal, or an acidic one to a bare metallic nitride's N or a metal's adsorbed O (whose hop to the metal is assumed), stays instead unless it's over 0.2 eV uphill in free energy, with that H adsorbed or gone as H₂ at 0.1 Pa, and always where we lack the H's energy. The layer is then taken to be complete, unless heat removes one of its molecules, or takes one over the top of a scission on a metal (other than a β hydrogen's), within a second, which may only thin it, and the precursor then has no rate. Nor has it where a form that wouldn't last crosses such a top, or loses one of two fragments other than H, sooner than it returns to the gas. Otherwise, where no form stays the surface is taken to be clean, though a few molecules may still break there, and where only another form does, whose layer wasn't calculated, the precursor has no rate. A layer is full by our own cut-off on what a further molecule gains, and a missing molecule's site is as it was before the inhibitor came. Further bonds, cross-links and reactions of a molecule's leftover ligands are left out, and only a few sorts of loss were searched. A form that has given off a by-product is assumed not to return, though on a hydroxylated oxide it might, by taking a neighbouring OH's proton.", "the_inhibitor's_fate": {"W(110)": {"note": "These leave out its decomposition, which has no calculated rate.", "r²SCAN+rVV10": ["stays unless it decomposes", "stays unless it decomposes", "stays unless it decomposes"], "rev-vdW-DF2": ["stays unless it decomposes", "stays unless it decomposes", "stays unless it decomposes"], "optB88-vdW": ["stays unless it decomposes", "stays unless it decomposes", "stays unless it decomposes"]}, "Si₃N₄": {"r²SCAN+rVV10": ["reacts too slowly to stay", "reacts too slowly to stay", "reacts too slowly to stay"], "rev-vdW-DF2": ["reacts too slowly to stay", "reacts too slowly to stay", "reacts too slowly to stay"], "HSE06-D3(BJ)": ["reacts too slowly to stay", "reacts too slowly to stay", "reacts too slowly to stay"], "ωB97M-V": ["reacts too slowly to stay", "reacts too slowly to stay", "reacts too slowly to stay"]}}, "log10_of_the_precursor's_uptake_on_W(110)_over_that_on_Si₃N₄": {"without the inhibitor": {"r²SCAN+rVV10": [11.8, 10.3, 9.3], "rev-vdW-DF2": [13.2, 11.5, 10.3], "optB88-vdW": [10.4, 9.2, 8.4], "spread": [2.8, 2.3, 1.9]}}, "at_250_C": {"without the inhibitor": "By r²SCAN+rVV10, on W(110) the precursor binds by 5.5 eV and stays, and is assumed to be taken up at every collision, which is an upper limit, as any barrier on its way in is left out. On W(110) its bound state already has a bond far longer than in the gas, and so is partly reacted. On Si₃N₄ the precursor is taken up by reacting (Mo(CO)₆ → Mo(CO)₅* + CO), at about 10^-6 s⁻¹. Its calculated uptake is at least tenfold faster on W(110) by all 3 methods."}}, "run_times": {"about": "Measured hours of all the calculations that this pair draws on, most of which other records share. A card is a GPU.", "programs": ["dft", "dft", "PET-MAD-S 1.6.0", "dft-python", "simple-dftd3 1.7"], "r²SCAN+rVV10": {"core_hours": 2342.58}, "rev-vdW-DF2": {"core_hours": 244.36}, "optB88-vdW": {"core_hours": 209.09}, "HSE06-D3(BJ)": {"core_hours": 68.38, "card_hours": 0.09}, "ωB97M-V": {"core_hours": 246.46, "card_hours": 0.2}, "searches, and other runs": {"core_hours": 869.87, "card_hours": 0.29}}}